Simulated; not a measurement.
{"formula": "BaPtSb", "space_group": "I4_1md", "property": "plasma frequency and Fermi velocity", "method": {"name": "r²SCAN+rVV10", "program": "The DFT code and BoltzTraP2 26.3.1", "known_error": "In our tests on 28 metals, its plasma frequencies missed the measured ones by 13% in the median and were mostly too high, most of all in the magnets Fe and FeSn, at 1.7 and 2.6 times the measured."}, "notes": ["BoltzTraP2 interpolated the bands from 278 irreducible k-points. The sums over the Fermi surface are at 300 K, without spin–orbit coupling. The plasma frequency is Drude's, unscreened. All electrons are taken to have one mean free path λ, which isn't calculated. Correlations that make electrons heavier are left out."], "structure": {"cell": {"a": 4.659, "c": 15.854}, "sites": [["Ba", "4a", 0, 0, 0], ["Pt", "4a", 0, 0, 0.414], ["Sb", "4a", 0, 0, 0.5814]], "relaxed_in": "r²SCAN+rVV10", "starting_structure": "a calculated one from the Alexandria database"}, "values": {"plasma_frequency_eV": 3.12, "rms_fermi_velocity_1e5_m_per_s": 4.69, "resistivity_times_mean_free_path_1e-16_ohm_m2": 24.7, "lowest_plasma_frequency_eV": 2.67, "highest_plasma_frequency_eV": 3.33, "resistivity_times_mean_free_path_along_best_axis_1e-16_ohm_m2": 21.3, "resistivity_times_mean_free_path_along_worst_axis_1e-16_ohm_m2": 36.3}, "ground_state": {"method": "r²SCAN+rVV10", "program": "dft", "energy_above_hull_meV_per_atom": 0, "magnetic_order": "none"}, "notes_on_the_results": {"notes": ["The plasma frequency is 3.33 eV in the ab plane and 2.67 along c, with a root mean square of 3.12. On their own k-mesh, these sums have 0.49 states per eV and atom at the Fermi level.", "The resistivity times λ is 21.3 × 10⁻¹⁶ Ω m² in the ab plane and 36.3 along c, with a harmonic mean of 24.7."]}, "run_times": {"this_property": ["r²SCAN+rVV10 single point with band energies, 2 runs (6 atoms, 243 k-points): 17 s (bands at 48 k-points) and 20 s (bands at 117 k-points) on 4 vCPUs (AMD EPYC).", "r²SCAN+rVV10 single point with band energies, 3 runs (6 atoms, 243 k-points): from 13 s to 16 s (both of those: bands at 320 k-points) on 16 vCPUs (AMD EPYC), summing to 42 s.", "BoltzTraP2, band interpolation and Boltzmann transport, 3 runs (6 atoms, 3 bands): from 4 s (48 irreducible k-points) to 6 s (278 irreducible k-points) on 4 vCPUs (AMD EPYC), summing to 15 s.", "Together these used 15 vCPU-minutes."]}}